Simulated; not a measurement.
{"formula": "PdF2", "space_group": "P3_121", "property": "effective masses", "method": {"name": "r²SCAN without spin–orbit coupling or phonons, as the bare bands' conductivity masses, averaged over each edge's carriers at 300 K", "program": "The DFT code and BoltzTraP2 26.3.1"}, "notes": ["A carrier's mass is the harmonic mean over directions.", "The distance to the next band is the least at one k-point, among the states within 0.1 eV of the edge."], "caution": "Some of these results are doubtful; see the notes after them.", "structure": {"cell": {"a": 4.474, "c": 7.897}, "sites": [["Pd", "3a", 0.4397, 0, "1/3"], ["F", "6c", 0.2045, 0.5332, 0.4368]], "relaxed_in": "r²SCAN", "starting_structure": "a calculated one from the Open Quantum Materials Database"}, "values": {"electron_mass_mₑ": 3.2, "electron_masses_by_direction_mₑ": {"in the ab plane": 7.7, "along c": 1.5}, "electron_density_of_states_mass_mₑ": 6.9, "effective_density_of_conduction_states_at_300_K_per_cm3": 4.5e+20, "conduction_bottom_at": "A", "distance_to_the_next_conduction_band_eV": 0.74, "hole_mass_mₑ": 4.9, "hole_masses_by_direction_mₑ": {"in the ab plane": 5.2, "along c": 4.5}, "hole_density_of_states_mass_mₑ": 9.6, "effective_density_of_valence_states_at_300_K_per_cm3": 7.4e+20, "valence_top_at": "L", "distance_to_the_next_valence_band_eV": 0.02}, "ground_state": {"method": "r²SCAN", "program": "dft", "energy_above_hull_meV_per_atom": 83, "magnetic_order": "none"}, "notes_on_the_results": {"notes": ["The gap of these bands, 1.06 eV, is well under HSE06's with spin–orbit coupling, 2.80, so their edges may be other states than the real ones, or have other shapes.", "The remaining notes are on the crystal's structure and ground state.", "The crystal lies 83 meV per atom above another structure of this formula, a measured one (COD 1008246) in space group Pa-3.", "Another structure of this formula, a measured one (COD 2310524) in space group P4_2/mnm, lies 81 meV per atom below the crystal.", "In our tests on compounds of Rh, Ir, Pd, Pt or Au with oxygen or a halogen, so narrow a gap in r²SCAN was typically 45 to 65% narrower than HSE06's, which may itself be too wide."], "on_the_method": {"known_error": "We have no test on bands as narrow as its electrons' and holes', whose masses depend strongly on the functional, and whose real carriers often hop as small polarons."}}, "run_times": {"this_property": ["r²SCAN single point with band energies, 3 runs (9 atoms, 75 k-points): from 6 s (bands at 2 k-points) to 12 s (bands at 54 k-points) on 4 vCPUs (AMD EPYC), summing to 27 s.", "r²SCAN single point with band energies, 3 runs (9 atoms, 75 k-points): from 9 s (bands at 281 k-points) to 11 s (bands at 320 k-points) on 16 vCPUs (AMD EPYC), summing to 29 s.", "BoltzTraP2, band interpolation and Boltzmann transport (9 atoms, 7 bands, 348 irreducible k-points): 12 s on 4 vCPUs (Intel Xeon).", "Together these used 10 vCPU-minutes."]}}